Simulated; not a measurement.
{"formula": "Tl2MnBr2Cl2", "space_group": "C2/m", "property": "Bader charges", "method": {"name": "r²SCAN+U+rVV10 (U = 1.7 eV on Mn), with Bader's analysis of the density", "program": "our DFT code", "known_error": "In our tests on over 100 crystals, our DFT code's and VASP's mean charges of an element differed by 0.01 e in the median, and by about 0.3 e at most, in perchlorates, where our DFT code's match a calculation with all the electrons."}, "notes": ["A Bader charge is not an oxidation state: in a salt it's usually smaller, and in an alloy it also counts how the atoms share the space.", "Our own script averages the atoms' charges, and gives any maximum of the density on a bond between two like atoms of a non-metal or metalloid to those atoms.", "The values leave out spin–orbit coupling.", "The remaining notes are on the crystal's structure and ground state.", "In our tests on five chlorides and bromides, the gap in r²SCAN with a U was up to 1.5 eV too narrow.", "With spin–orbit coupling a gap in r²SCAN+U+rVV10 is usually too narrow, so it needn't be nearer the real one than the gap without.", "r²SCAN+U+rVV10 can choose the wrong magnetic order, or give one to a crystal that really has none."], "structure": {"cell": {"a": 15.185, "b": 4.04, "c": 7.457, "beta": 116.52}, "sites": [["Tl", "4i", 0.1546, 0, 0.6793], ["Mn", "2a", 0, 0, 0], ["Br", "4i", 0.4837, 0, 0.7373], ["Cl", "4i", 0.1797, 0, 0.1212]], "relaxed_in": "r²SCAN+U+rVV10 (U = 1.7 eV on Mn)", "starting_structure": "a calculated one from the Alexandria database"}, "values": {"mean_charges_e": {"Tl": 0.72, "Mn": 1.4, "Br": -0.7, "Cl": -0.72}, "mean_basin_volumes_Å3": {"Tl": 31.5, "Mn": 12.0, "Br": 33.7, "Cl": 30.5}}, "ground_state": {"method": "r²SCAN+U+rVV10", "program": "our DFT code", "energy_above_hull_meV_per_atom": 48, "magnetic_order": "antiferromagnetic"}, "run_times": {"this_property": ["Our DFT code, r²SCAN+U+rVV10 single point with Bader charges (14 atoms, 96 k-points, spin-polarised): 23 s on 16 vCPUs (AMD EPYC)."]}}